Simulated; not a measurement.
{"formula": "C13H12F2N2O4", "space_group": "Pc", "property": "band gap", "method": {"name": "HSE06, without phonons or spin–orbit coupling, but for the values that name the coupling", "program": "dft", "known_error": "In our tests on crystals of molecules or rare-gas atoms, HSE06's gap was 2 to 4.6 eV narrower than our G₀W₀'s and 3.8 narrower than one measured band gap, though 0.3 above one edge of absorption."}, "notes": ["Coordinates of k are in the reciprocal axes of the conventional cell."], "structure": {"cell": {"a": 3.601, "b": 15.598, "c": 10.698, "beta": 92.34}, "sites": [["C", "2a", 0, 0.0026, 0], ["C", "2a", 0.0082, 0.4076, 0.3222], ["C", "2a", 0.0483, 0.0895, 0.0215], ["C", "2a", 0.0866, 0.4203, 0.4493], ["C", "2a", 0.08, 0.3277, 0.2704], ["C", "2a", 0.2294, 0.3525, 0.5194], ["C", "2a", 0.2308, 0.264, 0.3469], ["C", "2a", 0.6359, 0.1921, 0.7315], ["C", "2a", 0.7109, 0.039, 0.7977], ["C", "2a", 0.7642, 0.1258, 0.824], ["C", "2a", 0.8271, 0.02, 0.387], ["C", "2a", 0.8411, 0.4768, 0.2409], ["C", "2a", 0.9336, 0.1521, 0.9372], ["H", "2a", 0.0294, 0.4803, 0.4956], ["H", "2a", 0.0513, 0.4254, 0.858], ["H", "2a", 0.0261, 0.3162, 0.1715], ["H", "2a", 0.093, 0.0458, 0.5666], ["H", "2a", 0.2888, 0.3581, 0.6191], ["H", "2a", 0.2961, 0.2014, 0.3105], ["H", "2a", 0.4757, 0.3227, 0.9128], ["H", "2a", 0.4345, 0.2121, 0.5558], ["H", "2a", 0.4744, 0.3816, 0.0309], ["H", "2a", 0.5765, 0.0178, 0.7111], ["H", "2a", 0.7691, 0.3942, 0.7328], ["H", "2a", 0.9813, 0.2193, 0.9577], ["O", "2a", 0.3137, 0.3513, 0.97], ["O", "2a", 0.5245, 0.1617, 0.623], ["O", "2a", 0.6383, 0.2689, 0.7589], ["O", "2a", 0.6618, 0.4591, 0.143], ["N", "2a", 0.3011, 0.2762, 0.4696], ["N", "2a", 0.8902, 0.443, 0.7813], ["F", "2a", 0.2182, 0.1136, 0.1306], ["F", "2a", 0.7682, 0.1038, 0.3639]], "relaxed_in": "r²SCAN+rVV10", "starting_structure": "a measured one from the Crystallography Open Database"}, "values": {"band_gap_eV": 4.05, "gap_type": "indirect", "valence_top_at": "zone-boundary point k = (0, 0.5, 0)", "conduction_bottom_at": "zone-boundary point k = (0.5, 0.5, 0)", "least_direct_gap_eV": 4.41, "least_direct_gap_at": "zone-boundary point k = (0, 0.5, 0)", "band_gap_with_spin_orbit_eV": 4.05}, "ground_state": {"method": "r²SCAN+rVV10", "program": "dft", "energy_above_hull_meV_per_atom": 232, "band_gap_eV": 3.19, "magnetic_order": "none"}, "notes_on_the_results": {"notes": ["Spin–orbit coupling doesn't change the gap in r²SCAN on this structure, and so is taken not to change HSE06's.", "The remaining notes are on the crystal's structure and ground state.", "Its volume ends 6% smaller than in the measured structure from which it began. The calculation leaves out thermal and zero-point expansion."]}, "run_times": {"this_property": ["HSE06 single point with band energies (66 atoms, 10 k-points, bands at 6 k-points): 72 s on 16 vCPUs (Intel Xeon).", "r²SCAN single point, 2 runs (66 atoms): 10 s (20 k-points) and 27 s (60 k-points) on 16 vCPUs (AMD EPYC).", "r²SCAN single point with band energies, 2 runs (66 atoms, 20 k-points): 10 s (bands at 10 k-points) and 21 s (bands at 55 k-points) on 16 vCPUs (AMD EPYC).", "r²SCAN+SOC single point with band energies (66 atoms, 20 k-points, with a search for the band edges over many further k-points): 4.2 min on 16 vCPUs (Intel Xeon).", "Together these used 1.8 vCPU-hours.", "Of these, the runs added for a study of the band edges with spin–orbit coupling (methods run: r²SCAN, r²SCAN+SOC) used 86 vCPU-minutes.", "A calculation may also rest on runs that weren't added for it."]}}